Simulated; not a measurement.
{"formula": "Mg2Ga7Al2", "space_group": "P-1", "property": "plasma frequency and Fermi velocity", "method": {"name": "r²SCAN", "program": "The DFT code and BoltzTraP2 26.3.1", "known_error": "In our tests on 28 metals, its plasma frequencies missed the measured ones by 13% in the median and were mostly too high, most of all in the magnets Fe and FeSn, at 1.7 and 2.6 times the measured."}, "notes": ["BoltzTraP2 interpolated the bands from 11708 irreducible k-points. The sums over the Fermi surface are at 300 K, without spin–orbit coupling. The plasma frequency is Drude's, unscreened. All electrons are taken to have one mean free path λ, which isn't calculated. Correlations that make electrons heavier are left out."], "caution": "The crystal's structure or ground state is in some doubt; see the notes after the results.", "values": {"plasma_frequency_eV": 5.51, "rms_fermi_velocity_1e5_m_per_s": 7.93, "resistivity_times_mean_free_path_1e-16_ohm_m2": 14.0, "lowest_plasma_frequency_eV": 4.58, "highest_plasma_frequency_eV": 6.53, "resistivity_times_mean_free_path_along_best_axis_1e-16_ohm_m2": 10.8, "resistivity_times_mean_free_path_along_worst_axis_1e-16_ohm_m2": 18.1}, "structure": {"cell": {"a": 5.105, "b": 6.978, "c": 6.59, "alpha": 95.5, "beta": 67.08, "gamma": 80.1}, "sites": [["Mg", "2i", 0.3407, 0.1682, 0.1966], ["Ga", "1a", 0, 0, 0], ["Ga", "2i", 0.2207, 0.9402, 0.5602], ["Ga", "2i", 0.2285, 0.5992, 0.9784], ["Ga", "2i", 0.2624, 0.5697, 0.3761], ["Al", "2i", 0.253, 0.3161, 0.657]], "relaxed_in": "r²SCAN", "starting_structure": "a calculated one from the Alexandria database"}, "ground_state": {"method": "r²SCAN", "program": "dft", "energy_above_hull_meV_per_atom": 121, "magnetic_order": "none"}, "notes_on_the_results": {"notes": ["The plasma frequency is 6.53 eV at 8° from the normal to the bc plane, 5.22 at 19° from [01−1] and 4.58 at 24° from [011], with a root mean square of 5.51. On their own k-mesh, these sums have 0.35 states per eV and atom at the Fermi level.", "The resistivity times λ is 10.8 × 10⁻¹⁶ Ω m² at 7° from the normal to the bc plane, 15.1 at 16° from [01−1] and 18.1 at 21° from [011], with a harmonic mean of 14.0.", "The remaining notes are on the crystal's structure and ground state.", "The crystal's relaxation moved far from the starting structure.", "Started from a learned potential's guess instead, DFT relaxes the crystal into another form, with space group P-1 and 18.54 Å³ per atom, which is 15 meV per atom lower, and which the energy above the hull doesn't count."]}, "run_times": {"this_property": ["r²SCAN single point with band energies, 14 runs (11 atoms, 240 k-points): from 15 s (bands at 182 k-points) to 59 s (bands at 2,342 k-points) on 16 vCPUs (AMD EPYC), summing to 9.0 min.", "BoltzTraP2, band interpolation and Boltzmann transport, 3 runs (11 atoms): from 7 s (5 bands, 182 irreducible k-points) to 15 s (6 bands, 1,388 irreducible k-points) on 4 vCPUs, summing to 32 s.", "BoltzTraP2, band interpolation and Boltzmann transport, 2 runs (11 atoms, 6 bands): 48 s (4,162 irreducible k-points) and 8.3 min (11,708 irreducible k-points) on 32 vCPUs (AMD EPYC).", "Together these used 7.3 vCPU-hours."]}}